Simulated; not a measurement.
{"formula": "NaCoMnSe3", "space_group": "P2_1/m", "property": "band gap", "method": {"name": "HSE06, without phonons or spin–orbit coupling", "program": "dft", "known_error": "In our tests on 44 magnetic insulators of 3d metals, HSE06 missed the measured gap, mostly an edge of absorption, by 0.7 eV on average, and was usually too wide."}, "notes": ["Whether the gap is direct is judged in the zone of the magnetic cell, which is twice as large as the crystal's primitive cell and folds its bands.", "HSE06 can open a false gap in a magnetic chalcogenide, pnictide or intermetallic compound of V, Cr, Fe, Co or Ni that is really a metal, or make a real gap far too wide: in one of our tests three times the measured one.", "The remaining notes are on the crystal's structure and ground state.", "r²SCAN's large moments can open a gap in a chalcogenide or pnictide of Fe, Co or Ni that is really a metal, as FeSe is, though a real gap may also be over twice as wide.", "r²SCAN can choose the wrong magnetic order, or give one to a crystal that really has none."], "caution": "The crystal's structure or ground state is in some doubt; see the notes after the results.", "values": {"band_gap_eV": 0.55, "gap_type": "indirect", "least_direct_gap_eV": 1.09}, "structure": {"cell": {"a": 7.167, "b": 3.683, "c": 10.711, "beta": 106.73}, "sites": [["Na", "2e", 0.2881, 0.25, 0.3074], ["Co", "2e", 0.0883, 0.25, 0.6016], ["Mn", "2e", 0.6576, 0.25, 0.1253], ["Se", "2e", 0.095, 0.25, 0.825], ["Se", "2e", 0.5796, 0.25, 0.8701], ["Se", "2e", 0.7527, 0.25, 0.4712]], "relaxed_in": "r²SCAN", "starting_structure": "a calculated one from the Alexandria database"}, "ground_state": {"method": "r²SCAN", "program": "dft", "energy_above_hull_meV_per_atom": 55, "band_gap_eV": 0.07, "magnetic_order": "antiferromagnetic"}, "notes_on_the_results": {"notes": ["The remaining notes are on the crystal's structure and ground state.", "The crystal's relaxation moved far from the starting structure."]}, "run_times": {"this_property": ["HSE06 single point with band energies, 2 runs (24 atoms, 18 k-points, bands at 10 k-points, spin-polarised): 2.1 to 2.2 min each on 32 vCPUs (Intel Xeon).", "PBEsol+U single point, 2 runs (24 atoms, 6 k-points, spin-polarised): 20 to 23 s each on 4 vCPUs (Intel Xeon).", "PBEsol+U search for the lowest filling of the orbitals (24 atoms, 6 k-points, spin-polarised, light settings): 2.2 min on 4 vCPUs (Intel Xeon).", "Together these used 2.5 vCPU-hours."]}}